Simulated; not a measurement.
{"series": "Capture at the levels of Ga_Si–v_Si in silicon", "what_changes": "the charge", "about": "These values are gathered from the members' own records, and the series may have further members that aren't given here. A pair of members is compared in the methods that have both. The methods disagree on it if two put it in opposite orders, each by more than any stated margin, and it's otherwise too close to tell if one is within that margin. Signs are counted likewise. A percentage is null where the mean size is within the margin. Agreement between methods doesn't show that they're right.", "quantities": [{"quantity": "the level above the valence band, in eV", "methods_and_checks": ["DFT, in supercells of 120 to 224 sites, with the screened hybrid HSE06, r²SCAN with 1/ε∞ of exact exchange (DD-r²SCAN), the middle-range hybrid HISS and plain r²SCAN. Each has its own band edges and its own curves, along the line between the two charges' minima. A small v is a vacancy. HSE06's levels passed their lab check, missing 55 measured ones, mostly in Si, Ge and GaN, by 0.13 eV on average (10% of the gap), while HISS's and r²SCAN's failed it. HSE06's differences within a host missed by 0.14 eV, nearly their own mean size, its only three in oxides were about 0.4 eV too shallow, and no gate oxide or silicon nitride was checked."], "members": [{"member": "(+1/0)", "HSE06": 0.26, "DD-r²SCAN": 0.23, "HISS": 0.39}, {"member": "(0/-1)", "note": "Its own record has further notes.", "HSE06": 0.65, "DD-r²SCAN": 0.61, "HISS": 0.8, "r²SCAN": 0.45}]}, {"quantity": "the mean of the two charges' relaxation energies, in eV", "methods_and_checks": ["DFT, in supercells of 120 to 224 sites, with the screened hybrid HSE06, r²SCAN with 1/ε∞ of exact exchange (DD-r²SCAN), the middle-range hybrid HISS and plain r²SCAN. Each has its own band edges and its own curves, along the line between the two charges' minima. A small v is a vacancy. These missed their lab check: 20 in HSE06, mostly in GaN, were too large by 0.17 eV on average (53% of their mean), as an offset and not a factor, though changes within a host were good to 28%."], "members": [{"member": "(+1/0)"}, {"member": "(0/-1)", "note": "Its own record has further notes.", "HSE06": 0.19, "HISS": 0.18, "r²SCAN": 0.11}]}, {"quantity": "the classical barrier to capturing an electron, in eV, where the level is in the gap and the curves give one under 2.5", "methods_and_checks": ["DFT, in supercells of 120 to 224 sites, with the screened hybrid HSE06, r²SCAN with 1/ε∞ of exact exchange (DD-r²SCAN), the middle-range hybrid HISS and plain r²SCAN. Each has its own band edges and its own curves, along the line between the two charges' minima. A small v is a vacancy. These missed their lab check: half of 16 in HSE06 were 0.12 to 2.3 eV where the measured activation energy is under 0.09, so a high one doesn't show that the real capture is slow."], "members": [{"member": "(+1/0)", "note": "HSE06's, DD-r²SCAN's and HISS's rest on an extended curve."}, {"member": "(0/-1)", "note": "Its own record has further notes. DD-r²SCAN's rests on an extended curve.", "HSE06": 0.07, "r²SCAN": 0.05}]}, {"quantity": "the classical barrier to capturing a hole, in eV, where the level is in the gap and the curves give one under 2.5", "methods_and_checks": ["DFT, in supercells of 120 to 224 sites, with the screened hybrid HSE06, r²SCAN with 1/ε∞ of exact exchange (DD-r²SCAN), the middle-range hybrid HISS and plain r²SCAN. Each has its own band edges and its own curves, along the line between the two charges' minima. A small v is a vacancy. These missed their lab check: half of 16 in HSE06 were 0.12 to 2.3 eV where the measured activation energy is under 0.09, so a high one doesn't show that the real capture is slow."], "members": [{"member": "(+1/0)", "HSE06": 0.03, "DD-r²SCAN": 0.03, "r²SCAN": 0.0}, {"member": "(0/-1)", "note": "Its own record has further notes. HSE06's and DD-r²SCAN's rest on an extended curve."}]}]}